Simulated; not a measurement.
{"formula": "ZrTeSeS", "space_group": "P2_1/m", "property": "orbital make-up of the electronic states", "method": {"name": "r²SCAN+rVV10, with Löwdin's projections of the states", "program": "our DFT code", "known_error": "In our tests on 61 crystals, our DFT code and VASP agreed within 0.05 eV on a centre and 1 point on a share nine times in ten, but another choice of orbitals often changes a share by 10 to 60% of itself, and typically moves a centre by 0.1 eV, or by 0.3 for an early metal's d and 0.7 for a metal's p."}, "notes": ["Our DFT code projects the states on free atoms' orbitals, made orthogonal by Löwdin's method, and our own script averages over energy, so counts and shares are approximate.", "A shell's centre is the mean energy of the middle 80% of its filled states, over all its element's atoms, and its marks are the means around their 10% and 90% points. Its count includes its share of the bonds, so a formally empty shell has one too.", "Energies are from the Fermi level, and states are counted down to −17 eV. A shell may have gaps between its marks, so its centre is a mean and needn't be a level. Weight in a distant band can pull a mark far out, and the centre too.", "Densities of states are of both spins, and are converged to about 5%, except beside narrow peaks and in dips. Those at the Fermi level are averaged over about 0.1 eV, so beside a steep edge they take in its tail.", "The rest of the states lies in shells that aren't named, such as most elements' outer s, or in no orbital, as between the atoms. Most metals' empty p shells aren't projected on, so their neighbours' counts and shares take in part of that weight.", "These states are calculated without spin–orbit coupling, which would split Se 4p and Te 5p."], "caution": "The crystal's structure or ground state is in some doubt; see the notes after the results.", "structure": {"cell": {"a": 5.348, "b": 3.793, "c": 9.842, "beta": 100.53}, "sites": [["Zr", "2e", 0.209, 0.25, 0.3605], ["Te", "2e", 0.6371, 0.25, 0.8473], ["Se", "2e", 0.089, 0.25, 0.7935], ["S", "2e", 0.73, 0.25, 0.455]], "relaxed_in": "r²SCAN+rVV10", "starting_structure": "a calculated one from the Open Quantum Materials Database"}, "values": {"filled_shells": {"Zr 4d": {"electrons_per_atom": 2.8, "centre_eV": null, "lower_mark_eV": null, "upper_mark_eV": -1.0}, "Te 5s": {"electrons_per_atom": 1.9, "centre_eV": -11.01, "lower_mark_eV": -14.1, "upper_mark_eV": -6.1}, "Te 5p": {"electrons_per_atom": 4.0, "centre_eV": -2.88, "lower_mark_eV": -6.4, "upper_mark_eV": -0.9}, "Se 4p": {"electrons_per_atom": 4.4, "centre_eV": -3.45, "lower_mark_eV": -6.6, "upper_mark_eV": -1.3}, "S 3p": {"electrons_per_atom": 4.7, "centre_eV": -3.39, "lower_mark_eV": -5.2, "upper_mark_eV": -1.7}}, "states_at_the_fermi_level_per_eV_per_atom": 0.057, "mean_states_per_eV_per_atom_in_ranges_from_the_fermi_level": {"−1.5 to 0 eV": 0.42, "−0.3 to 0 eV": 0.094, "0 to 0.3 eV": 0.032, "0 to 1.5 eV": 0.24}, "shares_at_the_fermi_level_percent": {"Te 5p": 55, "Zr 4d": 24, "Se 4p": 11, "S 3p": 5, "the rest": 5}, "states_at_the_fermi_level_per_eV_per_atom_of_its_element": {"Zr 4d": 0.055, "Te 5s": 0.001, "Te 5p": 0.12, "Se 4p": 0.025, "S 3p": 0.011}}, "ground_state": {"method": "r²SCAN+rVV10", "program": "our DFT code", "energy_above_hull_meV_per_atom": 53, "magnetic_order": "none"}, "notes_on_the_results": {"notes": ["Part of Zr 4d lies far down, among the s bands, which pull its lower mark down to −9.7 eV, and can pull its centre too, which comes out at −3.39 eV, so neither is given as a value.", "Within 1.5 eV of the Fermi level the density of states, per eV and atom and averaged over about 0.1 eV, is highest (0.98) at −1.40 eV. Within 1.5 eV of the Fermi level it is lowest (0.027) at +0.05 eV.", "The remaining notes are on the crystal's structure and ground state.", "The ground state's bands, in r²SCAN+rVV10, touch or overlap only slightly, and that functional can close a real gap."]}, "run_times": {"this_property": ["Our DFT code, r²SCAN+rVV10 single point with density of states (8 atoms, 252 k-points, 1,547-point k-mesh for the density of states): 28 s on 16 vCPUs (AMD EPYC)."]}}